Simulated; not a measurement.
{"formula": "CaWO4", "space_group": "I4_1/a", "property": "relaxed structure and ground state", "method": {"name": "PBE0", "program": "dft", "in_general": "The crystal is relaxed with density functional theory in a plane-wave PAW code, using PBE0, a hybrid functional with a quarter of exact exchange, with spin. DFT starts from a learned potential's guess (PET-MAD or PET-OMat) where that lies near the starting structure, and from the starting structure too where the guess goes far. A few collinear magnetic orders are tried wherever a moment survives, and the relaxation keeps the starting symmetry unless such an order lowers it. All this is at 0 K, for perfectly ordered crystals, without zero-point energy, spin–orbit coupling, a Hubbard U or long-range dispersion forces. Here r²SCAN relaxes each crystal first and searches its magnetic orders. PBE0 then relaxes it again on a coarser k-mesh, and its energy is corrected to the usual mesh by the change that r²SCAN shows between the two. In HSE06, where we tested it, that leaves an error of about 2 meV per atom in an insulator, and up to 20 in a metal. Where both functionals give a crystal no moments and a gap of over 0.15 eV, and r²SCAN shows that the coarser mesh displaces its structure, that is corrected in the same way."}, "values": {"volume_Å3_per_atom": 13.13, "density_g_per_cm3": 6.07, "formation_energy_eV_per_atom": -2.68, "band_gap_eV": 6.6, "least_direct_gap_eV": 6.6, "magnetic_order": "none"}, "structure": {"origin_choice": 2, "cell": {"a": 5.259, "c": 11.399}, "sites": [["Ca", "4a", 0, 0.25, 0.125], ["W", "4b", 0, 0.25, 0.625], ["O", "16f", 0.1505, 0.0094, 0.7102]], "relaxed_in": "PBE0", "starting_structure": "a measured one from the Crystallography Open Database", "before_relaxation": {"space_group": "I4_1/a", "origin_choice": 2, "cell": {"a": 5.243, "c": 11.374}, "sites": [["Ca", "4a", 0, 0.25, 0.125], ["W", "4b", 0, 0.25, 0.625], ["O", "16f", 0.1488, 0.0038, 0.7159]]}}, "measured": ["Measured at an unlisted temperature: a = 5.243 Å and c = 11.374 Å (Hazen et al., Journal of Physics and Chemistry of Solids, 1985; COD 9009627). The relaxed volume is 0.8% larger. In the measured cell, the relaxed fractional coordinates put every atom within 0.08 Å of its measured place."], "notes_on_the_results": {"notes": ["Relaxed CaWO₄: space group I4_1/a, 12 atoms in the primitive cell, 13.13 Å³ per atom, 6.07 g/cm³", "Neighbours: Ca has 8 O (4 at 2.45 and 4 at 2.49 Å) [CaO₈ triangular dodecahedron]. W has 4 O at 1.78 Å [WO₄ tetrahedron, angles 107 to 114°]. O has 1 W at 1.78 Å and 2 Ca at 2.45 and 2.49 Å. The shortest Ca–W distance is 3.72 Å, Ca–Ca 3.88 Å and W–W 3.88 Å.", "Formation energy: −2.680 eV per atom, from fcc Ca (space group Fm-3m), bcc W (space group Im-3m) and O₂ molecules.", "Magnetism: no moments.", "r²SCAN had relaxed the crystal to 12.98 Å³ per atom.", "Band gap (PBE0): 6.60 eV, direct, at Γ. On this structure r²SCAN's gap is 4.71 eV, and direct."]}, "run_times": {"this_calculation": ["r²SCAN single point, 4 runs (12 atoms): from 3 s to 16 s (both of those: 245 k-points) on 4 vCPUs, summing to 35 s.", "r²SCAN relaxation (12 atoms, 75 k-points, 4 steps): 8 s on 4 vCPUs (AMD EPYC 9R45).", "PBE0 relaxation (12 atoms, 3×3×3 k-mesh, 5 steps): 37 s on 16 vCPUs (Intel Xeon).", "r²SCAN single point with band energies, 2 runs (12 atoms, 75 k-points): 3 s (bands at 3 k-points) and 12 s (bands at 80 k-points) on 4 vCPUs (Intel Xeon).", "PBE0 single point with band energies (12 atoms, 32 k-points, bands at 1 k-point): 34 s on 16 vCPUs (Intel Xeon).", "Together these used 23 vCPU-minutes."]}}